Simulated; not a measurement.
{"formula": "BaPd2Ge2", "space_group": "P4/nmm", "property": "plasma frequency and Fermi velocity", "method": {"name": "r²SCAN", "program": "The DFT code and BoltzTraP2 26.3.1", "known_error": "In our tests on 28 metals, its plasma frequencies missed the measured ones by 13% in the median and were mostly too high, most of all in the magnets Fe and FeSn, at 1.7 and 2.6 times the measured."}, "notes": ["BoltzTraP2 interpolated the bands from 252 irreducible k-points. The sums over the Fermi surface are at 300 K, without spin–orbit coupling. The plasma frequency is Drude's, unscreened. All electrons are taken to have one mean free path λ, which isn't calculated. Correlations that make electrons heavier are left out."], "caution": "The crystal's structure or ground state is in some doubt; see the notes after the results.", "values": {"plasma_frequency_eV": 4.46, "rms_fermi_velocity_1e5_m_per_s": 5.57, "resistivity_times_mean_free_path_1e-16_ohm_m2": 14.3, "lowest_plasma_frequency_eV": 2.51, "highest_plasma_frequency_eV": 5.16, "resistivity_times_mean_free_path_along_best_axis_1e-16_ohm_m2": 10.6, "resistivity_times_mean_free_path_along_worst_axis_1e-16_ohm_m2": 50.8}, "structure": {"origin_choice": 2, "cell": {"a": 4.496, "c": 10.466}, "sites": [["Ba", "2c", 0.25, 0.25, 0.2543], ["Pd", "2a", 0.75, 0.25, 0], ["Pd", "2c", 0.25, 0.25, 0.6226], ["Ge", "2b", 0.75, 0.25, 0.5], ["Ge", "2c", 0.25, 0.25, 0.8843]], "relaxed_in": "r²SCAN", "starting_structure": "a calculated one from the Alexandria database"}, "ground_state": {"method": "r²SCAN", "program": "dft", "energy_above_hull_meV_per_atom": 46, "magnetic_order": "none"}, "notes_on_the_results": {"notes": ["The plasma frequency is 5.16 eV in the ab plane and 2.51 along c, with a root mean square of 4.46. On their own k-mesh, these sums have 0.52 states per eV and atom at the Fermi level.", "The resistivity times λ is 10.6 × 10⁻¹⁶ Ω m² in the ab plane and 50.8 along c, with a harmonic mean of 14.3.", "The remaining notes are on the crystal's structure and ground state.", "The crystal lies 46 meV per atom above another structure of this formula, one from Alexandria in space group Cmcm."]}, "run_times": {"this_property": ["r²SCAN single point with band energies (10 atoms, 216 k-points, bands at 50 k-points): 31 s on 4 vCPUs (Intel Xeon).", "r²SCAN single point with band energies, 4 runs (10 atoms, 216 k-points): from 9 s (bands at 105 k-points) to 54 s (bands at 320 k-points) on 16 vCPUs, summing to 1.7 min.", "BoltzTraP2, band interpolation and Boltzmann transport, 3 runs (10 atoms, 8 bands): from 7 s (50 irreducible k-points) to 8 s (252 irreducible k-points) on 4 vCPUs (AMD EPYC), summing to 23 s.", "Together these used 31 vCPU-minutes."]}}